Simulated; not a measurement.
{"formula": "Se2Cl2", "space_group": "P2_1/c", "property": "phonon spectrum", "method": {"name": "harmonic phonons by finite displacements in r²SCAN+rVV10", "program": "The DFT code for the forces and phonopy 4.13 for the interpolation, with our own scripts for the force constants and sums", "known_error": "In our tests of r²SCAN on insulators without moments, the highest optical frequency at Γ, without any longitudinal shift, was typically 1.3% from the measured one (91 crystals) and the entropy at 298 K 1.2% (62), with nine in ten within about 6 and 4%, but one soft polar mode was 30% too low."}, "notes": ["The force constants are from frozen waves at 8 distinct wavevectors, on a superlattice that is at least 9 Å across.", "The LO–TO splitting is from Born charges and ε∞ found by perturbation theory with r²SCAN.", "The optical frequencies at Γ are without the shift of the longitudinal modes.", "The sums over the modes are given whether or not the crystal survives to each temperature, and leave out anharmonicity and thermal expansion.", "The low modes, which move whole molecules or free atoms against one another, weren't tested against measurement.", "An instability between the calculated wavevectors could be missed, as could a weak one to a uniform strain.", "The Debye temperature is that of a Debye spectrum with the same mean frequency, and can lie far from the usual one, which rests on the sound waves.", "The dispersion's lines are in the reciprocal axes of the conventional cell, and run from Γ up to the wave that doubles the primitive cell. A point with * is interpolated, which is least sure for the lowest branches, and can make a real mode imaginary. At ζ = 0 the longitudinal modes have their shift for that direction. On a superlattice under 10 Å across, a low mode with * can be off by half or more, as one was in our test of HfVGe. Here the interpolation may well make the lowest modes too soft.", "Wavevectors q are in the reciprocal axes of the conventional cell.", "The remaining notes are on the crystal's structure and ground state.", "In a crystal of molecules, the gap in r²SCAN+rVV10 was typically 35 to 45% narrower than by G₀W₀ in our tests."], "caution": "Some of these results are doubtful; see the notes after them.", "structure": {"cell": {"a": 7.07, "b": 13.672, "c": 4.781, "beta": 95.64}, "sites": [["Se", "4e", 0.0996, 0.1418, 0.4204], ["Se", "4e", 0.2963, 0.0477, 0.6937], ["Cl", "4e", 0.169, 0.6461, 0.8629], ["Cl", "4e", 0.4474, 0.1498, 0.0121]], "relaxed_in": "r²SCAN+rVV10", "starting_structure": "a measured one from the Crystallography Open Database"}, "values": {"has_imaginary_modes": null, "highest_frequency_cm-1": 343, "optical_frequencies_at_gamma_cm-1": [25, 25, 35, 42, 44, 47, 48, 50, 54, 57, 62, 63, 68, 70, 72, 77, 83, 89, 89, 93, 98, 101, 104, 108, 108, 142, 143, 145, 149, 152, 152, 156, 156, 286, 289, 291, 293, 304, 307, 311, 315, 326, 328, 335, 336], "highest_longitudinal_frequency_at_gamma_cm-1": 343, "frequencies_at_zone_boundary_cm-1": {"q = (0, 1/2, 0)": [13, 13, 19, 19, 27, 27, 39, 39, 50, 50, 51, 51, 61, 61, 66, 66, 70, 70, 80, 80, 90, 90, 97, 97, 106, 106, 108, 108, 143, 143, 147, 147, 152, 152, 157, 157, 288, 288, 292, 292, 306, 306, 313, 313, 327, 327, 336, 336], "q = (1/2, 1/2, 0)": [20, 20, 34, 34, 37, 37, 44, 44, 49, 49, 53, 53, 54, 54, 61, 61, 73, 73, 80, 80, 89, 89, 96, 96, 101, 101, 104, 104, 143, 143, 149, 149, 152, 152, 157, 157, 285, 285, 291, 291, 313, 313, 326, 326, 328, 328, 338, 338], "q = (1/2, 0, 0)": [22, 26, 29, 32, 35, 42, 43, 45, 48, 49, 50, 50, 55, 58, 61, 62, 73, 75, 77, 80, 88, 90, 92, 97, 100, 102, 103, 106, 143, 144, 148, 149, 152, 154, 156, 157, 285, 286, 290, 292, 310, 318, 320, 325, 328, 334, 335, 340], "q = (1/2, 1/2, 1/2)": [29, 29, 33, 33, 38, 38, 46, 46, 48, 48, 57, 57, 62, 62, 65, 65, 74, 74, 78, 78, 87, 87, 90, 90, 102, 102, 103, 103, 135, 135, 144, 144, 150, 150, 156, 156, 290, 290, 291, 291, 301, 301, 314, 314, 330, 330, 339, 339], "q = (1/2, 0, 1/2)": [29, 29, 33, 33, 37, 37, 45, 45, 50, 50, 58, 58, 61, 61, 66, 66, 74, 74, 79, 79, 87, 87, 91, 91, 100, 100, 104, 104, 135, 135, 144, 144, 150, 150, 156, 156, 290, 290, 291, 291, 301, 301, 314, 314, 329, 329, 339, 339], "q = (0, 1/2, 1/2)": [31, 31, 37, 37, 42, 42, 47, 47, 50, 50, 52, 52, 61, 61, 66, 66, 78, 78, 81, 81, 86, 86, 91, 91, 105, 105, 109, 109, 137, 137, 142, 142, 148, 148, 155, 155, 288, 288, 293, 293, 299, 299, 313, 313, 333, 333, 336, 336], "q = (0, 0, 1/2)": [32, 32, 36, 36, 41, 41, 48, 48, 49, 49, 56, 56, 59, 59, 66, 66, 77, 77, 81, 81, 87, 87, 91, 91, 104, 104, 109, 109, 137, 137, 142, 142, 147, 147, 156, 156, 288, 288, 293, 293, 299, 299, 314, 314, 332, 332, 336, 336]}, "dispersion_cm-1": {"(ζ, 0, 0)": {"ζ = 0": [0, 0, 0, 25, 25, 35, 41, 44, 47, 48, 50, 53, 57, 62, 64, 68, 70, 72, 79, 83, 89, 89, 93, 101, 101, 104, 108, 110, 142, 143, 145, 149, 152, 152, 156, 157, 286, 289, 291, 293, 304, 311, 315, 326, 328, 332, 335, 340], "ζ = 1/4*": [12, 13, 25, 27, 30, 36, 37, 43, 47, 49, 51, 55, 59, 60, 62, 65, 70, 74, 79, 82, 88, 90, 93, 99, 100, 102, 105, 108, 143, 143, 148, 149, 151, 152, 157, 157, 287, 288, 290, 291, 306, 315, 318, 325, 328, 334, 335, 340], "ζ = 1/2": [22, 26, 29, 32, 35, 42, 43, 45, 48, 49, 50, 50, 55, 58, 61, 62, 73, 75, 77, 80, 88, 90, 92, 97, 100, 102, 103, 106, 143, 144, 148, 149, 152, 154, 156, 157, 285, 286, 290, 292, 310, 318, 320, 325, 328, 334, 335, 340]}, "(0, ζ, 0)": {"ζ = 0": [0, 0, 0, 25, 25, 35, 41, 44, 47, 48, 50, 53, 57, 62, 63, 68, 70, 72, 77, 83, 89, 93, 94, 98, 104, 108, 108, 108, 142, 143, 146, 149, 152, 152, 156, 158, 287, 289, 291, 293, 305, 307, 311, 315, 326, 328, 336, 336], "ζ = 1/4*": [7, 10, 14, 20, 25, 36, 38, 41, 49, 49, 50, 53, 58, 63, 64, 67, 70, 71, 78, 82, 89, 91, 95, 98, 105, 107, 108, 108, 142, 143, 147, 148, 152, 152, 156, 158, 288, 289, 291, 293, 305, 307, 312, 315, 326, 328, 336, 336], "ζ = 1/2": [13, 13, 19, 19, 27, 27, 39, 39, 50, 50, 51, 51, 61, 61, 66, 66, 70, 70, 80, 80, 90, 90, 97, 97, 106, 106, 108, 108, 143, 143, 147, 147, 152, 152, 157, 157, 288, 288, 292, 292, 306, 306, 313, 313, 327, 327, 336, 336]}, "(0, 0, ζ)": {"ζ = 0": [0, 0, 0, 25, 25, 35, 41, 44, 47, 48, 50, 53, 57, 62, 64, 68, 70, 72, 77, 83, 89, 89, 93, 101, 101, 104, 108, 114, 142, 143, 145, 149, 152, 152, 156, 158, 286, 291, 293, 293, 304, 311, 314, 315, 326, 328, 335, 342], "ζ = 1/4*": [11, 18, 25, 26, 33, 37, 45, 48, 50, 52, 54, 57, 60, 61, 66, 68, 73, 75, 76, 79, 85, 90, 92, 96, 101, 107, 108, 112, 140, 141, 143, 144, 150, 150, 156, 157, 287, 291, 292, 294, 300, 305, 314, 316, 329, 330, 335, 340], "ζ = 1/2": [32, 32, 36, 36, 41, 41, 48, 48, 49, 49, 56, 56, 59, 59, 66, 66, 77, 77, 81, 81, 87, 87, 91, 91, 104, 104, 109, 109, 137, 137, 142, 142, 147, 147, 156, 156, 288, 288, 293, 293, 299, 299, 314, 314, 332, 332, 336, 336]}}, "density_of_states": {"bin_width_cm-1": 20, "percent_of_modes": [2, 10, 15, 14, 10, 8, 2, 14, 0, 0, 0, 0, 0, 0, 9, 7, 9, 0]}, "mean_frequency_cm-1": 140, "mean_frequency_by_element_cm-1": {"Se": 136, "Cl": 145}, "debye_temperature_of_the_mean_frequency_K": 269, "widest_gap_cm-1": 127, "branch_groups": [{"branches": 28, "range_cm-1": [0, 114], "kinetic_energy_percent": {"Cl": 50, "Se": 50}}, {"branches": 8, "range_cm-1": [135, 158], "kinetic_energy_percent": {"Cl": 54, "Se": 46}}, {"branches": 12, "range_cm-1": [285, 343], "kinetic_energy_percent": {"Se": 53, "Cl": 47}}], "zero_point_energy_meV_per_atom": 26.1, "vibrational_free_energy_meV_per_atom": {"50 K": 24, "100 K": 16, "200 K": -12, "298 K": -52, "600 K": -216, "1000 K": -493}, "vibrational_entropy_J_per_K_mol_atoms": {"50 K": 9.6, "100 K": 19.9, "200 K": 33.9, "298 K": 43.1, "600 K": 60.0, "1000 K": 72.6}, "isochoric_heat_capacity_J_per_K_mol_atoms": {"50 K": 12.0, "100 K": 17.8, "200 K": 22.2, "298 K": 23.6, "600 K": 24.6, "1000 K": 24.8}, "isochoric_specific_heat_at_298_K_J_per_g_K": 0.412, "mean_on_site_force_constant_N_per_m": {"Se": 142, "Cl": 65}, "rms_displacement_along_one_axis_at_298_K_Å": null, "rms_displacement_along_one_axis_at_0_K_Å": null, "rms_displacement_by_axis_at_298_K_Å": null}, "ground_state": {"method": "r²SCAN+rVV10", "program": "dft", "energy_above_hull_meV_per_atom": 41, "magnetic_order": "none"}, "notes_on_the_results": {"notes": ["No mode is imaginary at the wavevectors that were calculated. Between them the interpolation dips to 8i cm⁻¹ in a few modes, which is probably its own error. Calculated directly at q = (0, 0, 1/8), where it gave 8i, the lowest mode is 12 cm⁻¹.", "The zone's boundary is listed only where a wave doubles the cell. The softest mode there has 68% of its kinetic energy on Se and 32% on Cl.", "The displacements are unsettled and may be far off, and the sums at 50 to 200 K are less sure than the rest, since they rest on the longest waves, which the interpolation makes too soft.", "A mode at Γ or on the zone's boundary is too soft, beside the calculation's noise, to be sure of its frequency or that it's real."]}, "run_times": {"this_property": ["r²SCAN+rVV10 single point, 122 runs: from 10 s (16 atoms, 64 k-points) to 14 min (128 atoms, 15 k-points) on 16 vCPUs, summing to 2.8 h.", "r²SCAN DFPT permittivity and Born charges with their ground state (16 atoms, 30 k-points, further k-points of its own for the field's response): 78 s on 16 vCPUs (Intel Xeon).", "phonopy, phonon spectrum and thermal properties from given force constants (16 atoms): 4 s on 4 vCPUs (AMD EPYC).", "phonopy, phonon density of states from given force constants (16 atoms): 2 s on 4 vCPUs (AMD EPYC).", "phonopy, phonon dispersion from given force constants (16 atoms): 1 s on 4 vCPUs (AMD EPYC).", "Together these used 45 vCPU-hours."]}}